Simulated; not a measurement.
{"formula": "La3CoSn3", "space_group": "C2/m", "property": "electric field gradients and quadrupole couplings", "method": {"name": "r²SCAN", "program": "dft", "known_error": "In our tests on 74 crystals, none a known magnet or with a U, 83 quadrupole couplings lay typically 10% from the measured ones, but small ones can be far off, and in four salts with nearly degenerate d orbitals Fe's Mössbauer splittings were mostly 1.6 to 3 times too large."}, "notes": ["The gradients are for atoms at rest. Vzz is the tensor's principal value of largest size. A coupling is the size of eQVzz/h, for the isotope's tabulated quadrupole moment Q (Stone, IAEA, INDC(NDS)-0833, 2021). A site's number counts its element's sites in the structure's order.", "Spin–orbit coupling is left out, which can move the gradients at and beside Sn. In our tests it moved some heavy elements' by next to nothing, and Bi's in Bi₂Se₃ by over half.", "The gradients are those of the magnetic state, whose order, uneven filling of the orbitals or slight distortion can give a site a gradient or an asymmetry that the structure's symmetry forbids. Where it makes a site's atoms differ, the largest is given. An NQR line leaves out the hyperfine field of that order, which would split it.", "The remaining notes are on the crystal's structure and ground state.", "r²SCAN puts the magnetic metals Cr, Fe and Co too low in energy beside many of their compounds, so one that has been made can seem unstable, most of all where that element is among its competing phases.", "r²SCAN can give a metal moments that are too large, or that the real one lacks, and can choose the wrong order."], "caution": "Some of these results are doubtful; see the notes after them.", "structure": {"cell": {"a": 11.865, "b": 4.702, "c": 15.475, "beta": 110.56}, "sites": [["La", "4i", 0.0372, 0, 0.3871], ["La", "4i", 0.0948, 0, 0.9174], ["La", "4i", 0.2486, 0, 0.228], ["Co", "4i", 0.2655, 0, 0.5902], ["Sn", "4i", 0.3525, 0, 0.4514], ["Sn", "4i", 0.3756, 0, 0.9254], ["Sn", "4i", 0.4509, 0, 0.7562]], "relaxed_in": "r²SCAN", "starting_structure": "a guess, made by putting other elements into a known structure and scaling its cell"}, "values": {"sites": {"La1": {"Vzz_1e21_V_per_m2": -4.22, "asymmetry": 0.57, "isotope": "139La", "quadrupole_coupling_size_MHz": 21.0, "highest_NQR_line_MHz": 4.35}, "La2": {"Vzz_1e21_V_per_m2": -3.01, "asymmetry": 0.14, "isotope": "139La", "quadrupole_coupling_size_MHz": 15.0, "highest_NQR_line_MHz": 3.2}, "La3": {"Vzz_1e21_V_per_m2": -3.84, "asymmetry": 0.73, "isotope": "139La", "quadrupole_coupling_size_MHz": 19.2, "highest_NQR_line_MHz": 3.87}, "Co": {"Vzz_1e21_V_per_m2": -2.8, "asymmetry": 0.9, "Vzz_axis": "at 80° to its shortest bond (to Sn)", "isotope": "59Co", "quadrupole_coupling_size_MHz": 28.5, "highest_NQR_line_MHz": 5.56}, "Sn1": {"Vzz_1e21_V_per_m2": 13.9, "asymmetry": 0.22}, "Sn2": {"Vzz_1e21_V_per_m2": -16.6, "asymmetry": 0.14}, "Sn3": {"Vzz_1e21_V_per_m2": 16.5, "asymmetry": 0.35}}}, "ground_state": {"method": "r²SCAN", "program": "dft", "energy_above_hull_meV_per_atom": 84, "magnetic_order": "antiferromagnetic"}, "notes_on_the_results": {"notes": ["By Löwdin's projections, Co's d orbitals hold 7.69 electrons, and dxy + dx²−y² − (dxz + dyz)/2 − dz² is −0.07, with z along the axis of Vzz. These counts move charge from anions to cations, so they compare only between sites with like neighbours, and to about 0.03 electron. A positive imbalance makes Vzz more positive, but uneven p orbitals, which aren't counted, often outweigh it.", "At La1, La2, La3, Sn1, Sn2 and Sn3, a coarser mesh of k-points may change the gradient by up to a quarter, or by 0.04 × 10²¹ V/m² where it is small.", "Where the asymmetry is near 1, Vzz's sign and axis say little.", "The remaining notes are on the crystal's structure and ground state.", "A non-collinear magnetic order, of which none was calculated, is likely to be lower."]}, "run_times": {"this_property": ["r²SCAN single point with electric field gradients, 2 runs (14 atoms, spin-polarised): 4.3 min (288 k-points) and 5.6 min (540 k-points) on 16 vCPUs (AMD EPYC).", "r²SCAN single point (14 atoms, 288 k-points, spin-polarised): 3.9 min on 16 vCPUs (AMD EPYC).", "Together these used 3.7 vCPU-hours."]}}